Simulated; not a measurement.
{"formula": "Ca2BiMnO6", "space_group": "P2_1/m", "property": "orbital make-up of the electronic states", "method": {"name": "r²SCAN+U (U = 1.7 eV on Mn), with Löwdin's projections of the states", "program": "our DFT code", "known_error": "In our tests on eleven compounds of Cr to Ni, VASP's U, which acts on other orbitals than our DFT code's, gave the d states 1 to 9 points more of the valence edge, in one made the lowest empty state another band's, and moved the d states' centre up by up to 0.4 eV and the anion's p down by up to 0.6 in the five where those were compared, while another choice of orbitals often changes a share by 10 to 60% of itself."}, "notes": ["Our DFT code projects the states on free atoms' orbitals, made orthogonal by Löwdin's method, and our own script averages over energy, so counts and shares are approximate.", "A shell's centre is the mean energy of the middle 80% of its filled states, over all its element's atoms, and its marks are the means around their 10% and 90% points. Its count includes its share of the bonds, so a formally empty shell has one too.", "What a shell has below the lowest energy that is counted, as in the 2s bands of N, O and F, is left out, so its count can be short.", "Energies are from the valence-band top, and states are counted down to −12 eV, or −17 for Bi 6s. A shell may have gaps between its marks, so its centre is a mean and needn't be a level. Weight in a distant band can pull a mark far out, and the centre too.", "The U lowers the filled states of the shell that it acts on and raises the empty ones, so these figures depend on its size.", "The shares of the highest filled and the lowest empty state are means over any states that are degenerate with them. Those within 0.3 eV can differ, since a flatter band nearby can outweigh that state.", "The rest of the states lies in shells that aren't named, such as most elements' outer s, or in no orbital, as between the atoms. Most metals' empty p shells aren't projected on, so their neighbours' counts and shares take in part of that weight.", "The empty d shell of Ca is projected on for the shares, and not for the counts.", "The d shell of Ca is wide enough to take in part of the neighbours' states, so its weight in the filled states can be too high.", "These states are calculated without spin–orbit coupling, which would split Bi 6p.", "The remaining notes are on the crystal's structure and ground state.", "In our tests on oxides, the gap in r²SCAN with a U missed measured ones by 0.5 eV on average, and was about as often too wide as too narrow.", "r²SCAN+U can choose the wrong magnetic order, or give one to a crystal that really has none."], "caution": "The crystal's structure or ground state is in some doubt; see the notes after the results.", "structure": {"cell": {"a": 5.609, "b": 7.827, "c": 5.704, "beta": 93.8}, "sites": [["Ca", "2e", 0.0136, 0.25, 0.5383], ["Ca", "2e", 0.5236, 0.25, 0.0679], ["Bi", "2a", 0, 0, 0], ["Mn", "2d", 0.5, 0, 0.5], ["O", "2e", 0.1203, 0.25, 0.9464], ["O", "2e", 0.4133, 0.25, 0.4583], ["O", "4f", 0.1843, 0.5566, 0.709], ["O", "4f", 0.3179, 0.5523, 0.2074]], "relaxed_in": "r²SCAN+U (U = 1.7 eV on Mn)", "starting_structure": "a calculated one from the Open Quantum Materials Database"}, "values": {"filled_shells": {"Bi 6s": {"electrons_per_atom": 0.9, "centre_eV": -9.75, "lower_mark_eV": -10.5, "upper_mark_eV": -6.7}, "Bi 6p": {"electrons_per_atom": 1.1, "centre_eV": -5.13, "lower_mark_eV": -6.1, "upper_mark_eV": -3.0}, "Mn 3d": {"electrons_per_atom": 4.9, "centre_eV": -3.6, "lower_mark_eV": -5.2, "upper_mark_eV": -1.0}, "O 2p": {"electrons_per_atom": 5.1, "centre_eV": -2.8, "lower_mark_eV": -5.3, "upper_mark_eV": -1.3}}, "shares_within_0.3_eV_of_the_valence_band_top_percent": {"O 2p": 53, "Mn 3d": 36, "Bi 6s": 2, "Bi 6p": 1, "Ca 3d": 1, "the rest": 6}, "shares_within_0.3_eV_of_the_conduction_band_bottom_percent": {"Mn 3d": 42, "O 2p": 41, "Bi 6s": 7, "Ca 3d": 2, "Bi 6p": 1, "the rest": 8}, "shares_of_the_highest_filled_state_percent": {"O 2p": 54, "Mn 3d": 37, "Bi 6p": 1, "Ca 3d": 1, "Bi 6s": 1, "the rest": 6}, "shares_of_the_lowest_empty_state_percent": {"Mn 3d": 45, "O 2p": 39, "Bi 6s": 5, "Ca 3d": 2, "the rest": 8}}, "ground_state": {"method": "r²SCAN+U", "program": "our DFT code", "energy_above_hull_meV_per_atom": 87, "magnetic_order": "antiferromagnetic"}, "notes_on_the_results": {"notes": ["The remaining notes are on the crystal's structure and ground state.", "Another structure of this formula, one from OQMD in space group Cmc2_1, lies 42 meV per atom below the crystal.", "The electrons with a U may settle in several states, and this is the lowest that a search found in this cell.", "The ground state's band edges weren't searched for again with spin–orbit coupling, so its gap with that may be too wide."]}, "run_times": {"this_property": ["Our DFT code, r²SCAN+U single point with density of states, 2 runs (40 atoms, 60 k-points, 350-point k-mesh for the density of states, spin-polarised): 3.1 to 4.1 min each on 16 vCPUs (AMD EPYC).", "Of these, the runs added for the analysis of the shells (methods run: r²SCAN+U) used 65 vCPU-minutes.", "Of these, the runs added for the analysis of the band edges (methods run: r²SCAN+U) used 50 vCPU-minutes.", "A calculation may also rest on runs that weren't added for it."]}}